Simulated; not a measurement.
{"formula": "AgCu(SO4)2", "space_group": "R-3", "property": "magnetic ground state among collinear orders", "method": {"name": "r²SCAN+U (U = 3 eV on Cu)", "program": "dft", "known_error": "It can choose the wrong order, or give one to a crystal that really has none, and on three antiferromagnets of divalent Cu in our tests, r²SCAN with a U made the strongest coupling 1.3 to 1.9 times the measured one. Its competing phases and elements may have used any of our builds. Put on one zero, their energies agreed within 0.13 meV per atom in nine of ten, but about one magnetic run in fifty ended in another state."}, "notes": ["The moments are spins alone, and a site's is that within a sphere whose radius is about 0.4 of its atom's shortest bond.", "A label such as O1 counts that element's sites, in the structure's order.", "In our tests on ten oxides and oxychlorides of divalent Cu, the gap in r²SCAN with a U missed measured ones by 0.4 eV on average, and was from 1.0 too narrow to 0.4 too wide.", "Where Cu is beyond divalent, the gap and the moments can be false: r²SCAN with a U gave both to LaCuO₃, whose films are paramagnetic metals (Wang et al., arXiv:2504.07369, 2025)."], "caution": "Some of these results are doubtful; see the notes after them.", "values": {"magnetic_order": "ferromagnetic", "kind_of_order_is_decided_in_this_method": false, "net_moment_μB_per_formula_unit": 2.0, "magnetisation_T": 0.17, "site_moments_μB": {"Ag": 0.06, "Cu": 1.0, "O1": 0.08, "O2": 0.1}, "list_of_orders": [{"order": "spins opposed in none of the Cu–Cu pairs at 4.66 Å and all at 7.77 Å", "energy_meV_per_magnetic_atom": -0.2}, {"order": "parallel spins", "energy_meV_per_magnetic_atom": 0}, {"order": "spins opposed in 1/3 of the Cu–Cu pairs at 4.66 Å and 5/6 at 7.77 Å", "energy_meV_per_magnetic_atom": 6.8}, {"order": "spins opposed in 2/3 of the Cu–Cu pairs at 4.66 Å and 1/3 at 7.77 Å", "energy_meV_per_magnetic_atom": 13.8}]}, "structure": {"cell": {"a": 4.657, "c": 21.885}, "sites": [["Ag", "3a", 0, 0, 0], ["Cu", "3b", 0, 0, 0.5], ["S", "6c", 0, 0, 0.2436], ["O", "6c", 0, 0, 0.3105], ["O", "18f", 0.015, 0.3095, 0.2218]], "relaxed_in": "r²SCAN+U (U = 3 eV on Cu)", "starting_structure": "a calculated one from the Alexandria database"}, "ground_state": {"method": "r²SCAN+U", "program": "dft", "energy_above_hull_meV_per_atom": 78}, "notes_on_the_results": {"notes": ["By their coarse meshes of k-points, the list's energies can be several meV off.", "The magnetic order is undecided, since the lowest states are too close to rank with confidence. One of them has opposed spins and no net moment, and the values are for another.", "This is the lowest state found from six collinear starts. The list's distances and energies, per Cu, are from rougher runs with fewer k-points, on the structure relaxed from parallel spins. With the two compared states relaxed and with the full k-points, the best other state lies within 0.1 meV per Cu of it. The gap depends on the order: in r²SCAN+U and on the same k-points, another state, with opposed spins and no net moment, has a gap that is 0.15 eV wider. The list leaves out further states, from +14.3 up.", "The electrons with a U may settle in several states, and this is the lowest that a search found in this cell."]}}